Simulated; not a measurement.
{"formula": "Ga2TeSe4", "space_group": "I4/m", "property": "point defect", "of": {"defect": "Te vacancy"}, "method": {"name": "r²SCAN+rVV10 supercell at one k-point, searched from several starting structures in PBEsol, corrected for its size, and set against HSE06's band edges", "program": "VASP 6.6.1, with our DFT code for the band edges and the permittivity, and pydefect 0.10.1 for the correction", "known_error": "Seven anion vacancies' levels were 0.6 eV from measured ones on average; formation energies were 0.5 eV off for Schottky and Frenkel pairs, nearly all in halides, and a like calculation of neutral oxygen vacancies was 0.8 eV off."}, "notes": ["Charges from +2 to −2 were calculated, in a supercell of 56 atoms whose images lie 12.4 Å apart. There, at one mean-value k-point, away from Γ, VASP relaxed 17 defect structures with PBEsol, and then, with r²SCAN+rVV10, the best at each charge that the defect held. A relaxation stops, often at its first step in the second functional, once it is predicted to gain under 4 meV more in the first or 8 meV in the second, and that gain is counted. One that runs out of steps may have up to 50 meV left. The size correction (after Kumagai and Oba) uses a static permittivity of 10 to 23 by axis.", "Only the nearest neighbours are listed, so longer bonds may be left out.", "The remaining notes are on the crystal's structure and ground state.", "The gap in r²SCAN+rVV10 is typically 20 to 30% too narrow, by our tests."], "caution": "Some of these results are doubtful; see the notes after them.", "values": {"host_band_gap_eV": 2.2, "stable_charges": null, "transition_levels": [{"charges": "-1/-2", "above_valence_band_eV": null, "below_conduction_band_eV": null}], "formation_energy_with_fermi_level_at_valence_band_top_eV": {"-1": null, "-2": 2.83}, "formation_energy_with_fermi_level_in_mid_gap_eV": 0.63, "growth_for_these_energies": {"favours_the_defect": "most", "chemical_potentials_from_elements_at_0_K_eV": {"Te": -0.09}, "in_equilibrium_with": ["elemental Se", "solid Ga₂Se₃ from the Materials Project"]}, "opposite_growth": {"chemical_potentials_from_elements_at_0_K_eV": {"Te": 0.0}, "in_equilibrium_with": ["elemental Te"], "adds_to_formation_energy_eV": 0.09}}, "structure": {"cell": {"a": 7.509, "c": 6.402}, "sites": [["Ga", "4d", 0, 0.5, 0.25], ["Te", "2a", 0, 0, 0], ["Se", "8h", 0.1769, 0.3329, 0]], "relaxed_in": "r²SCAN+rVV10", "starting_structure": "a calculated one, made by putting other elements into a structure from the Materials Project or the Crystallography Open Database and relaxing it with the learned potential PET-OMat"}, "ground_state": {"method": "r²SCAN+rVV10", "program": "our DFT code", "energy_above_hull_meV_per_atom": 0, "magnetic_order": "none"}, "notes_on_the_results": {"notes": ["Aligned by the mean electrostatic potential, HSE06's valence-band top lies 0.29 eV below r²SCAN+rVV10's, and its conduction-band bottom 0.19 eV above r²SCAN+rVV10's, whose gap is 1.72 eV with the supercell's settings. These values leave out spin–orbit coupling, which hardly changes the ground state's gap. Unless it is said below, a deep level stays put while those edges move, so its depth changes by that edge's shift.", "The level (−1/−2) isn't settled: at a charge of −1, its hole might trap itself in so polar a crystal, and no distortion that would trap it was calculated. Whatever that state's energy, the charges 0 and −2 cross 0.43 eV above the valence-band top and 1.76 eV below the conduction-band bottom.", "At a charge of 0, one Se atom nearby moves 1.7 Å towards the site, and then has 1 Se at 2.46 Å and 2 Ga at 2.57 Å. At a charge of −2, its 4 nearest Se (at first 2.83 Å away) move by under 0.05 Å on average.", "At a charge of +2 it or the atoms near it can rearrange, but the best such structure that was found misses being stable by 0.53 eV where it comes nearest: one Se atom nearby moves 1.6 Å towards the site, and then has 1 Se at 2.44 Å and 2 Ga at 2.56 to 2.60 Å.", "These further numbers aren't settled. A state at a charge of −1 isn't counted, since a carrier might trap itself more deeply. If it is counted, then by r²SCAN+rVV10's own states, at +2, +1, 0, −1 and −2, (0/−1) lies 0.24 eV above the valence-band top, and (−1/−2) lies 0.63 eV above the valence-band top.", "A separate search, for the crystal's doping limits, found this defect lower, with a formation energy at the valence-band top of 2.20 eV at a charge of −1. So which charges are stable isn't settled, nor is any level or energy that this undercuts. Whether a charge more positive than −1 is stable isn't known, since that turns on an energy that this method can't give.", "These numbers aren't settled, and are only for information. The charges that came out stable are 0 and −2. With the Fermi level at the valence-band top, the formation energy came out at 2.50 eV at a charge of +2, 2.17 eV at +1, 1.96 eV at 0 and 2.65 eV or less at −1. A bound isn't a run's energy, but that of the next charge with a weakly bound carrier added. Counted from the valence-band top, the runs put the level (0/−2) at 0.43 eV.", "With the Fermi level less than 0.78 eV below the conduction-band bottom its energy is below zero, so it would form until it had pushed the Fermi level back."]}, "run_times": {"this_property": ["Our DFT code, r²SCAN single point, 2 runs (7 atoms): 6 s (45 k-points) and 11 s (6×6×6 k-mesh) on 4 vCPUs (AMD EPYC).", "Our DFT code, r²SCAN single point with band energies, 3 runs (7 atoms, 45 k-points): from 6 s to 9 s (both of those: bands at 45 k-points) on 4 vCPUs (AMD EPYC), summing to 24 s.", "Our DFT code, HSE06 single point with band energies (7 atoms, 45 k-points, bands at 8 k-points): 3.1 min on 16 vCPUs (Intel Xeon).", "Our DFT code, r²SCAN single point with band energies (7 atoms, 108 k-points, bands at 4 k-points): 7 s on 4 vCPUs (Intel Xeon).", "Our DFT code, r²SCAN DFPT Γ-point phonons, permittivity and Born charges with their ground state (7 atoms, 96 k-points, further k-points of its own for the field's response): 39 s on 16 vCPUs (Intel Xeon).", "pydefect, finite-size charge corrections, 18 runs: 2 to 3 s each on 4 vCPUs (AMD EPYC), summing to 39 s.", "Its runs, timed or not, include those on the perfect crystal, and any on an element, but not those behind its hull of competing phases."]}}